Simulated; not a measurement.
{"formula": "Ir2Se3", "space_group": "R-3c", "property": "orbital make-up of the electronic states", "method": {"name": "r²SCAN, with Löwdin's projections of the states", "program": "our DFT code", "known_error": "In our tests on 61 crystals, our DFT code and VASP agreed within 0.05 eV on a centre and 1 point on a share nine times in ten, but another choice of orbitals often changes a share by 10 to 60% of itself, and typically moves a centre by 0.1 eV, or by 0.3 for an early metal's d and 0.7 for a metal's p."}, "notes": ["Our DFT code projects the states on free atoms' orbitals, made orthogonal by Löwdin's method, and our own script averages over energy, so counts and shares are approximate.", "A shell's centre is the mean energy of the middle 80% of its filled states, over all its element's atoms, and its marks are the means around their 10% and 90% points. Its count includes its share of the bonds, so a formally empty shell has one too.", "Energies are from the valence-band top, and states are counted down to −12 eV, or −17 for Se 4p. A shell may have gaps between its marks, so its centre is a mean and needn't be a level. Weight in a distant band can pull a mark far out, and the centre too.", "The shares of the highest filled and the lowest empty state are means over any states that are degenerate with them. Those within 0.3 eV can differ, since a flatter band nearby can outweigh that state.", "The rest of the states lies in shells that aren't named, such as most elements' outer s, or in no orbital, as between the atoms. Most metals' empty p shells aren't projected on, so their neighbours' counts and shares take in part of that weight.", "These states are calculated without spin–orbit coupling, which would split Ir 5d and Se 4p."], "structure": {"cell": {"a": 6.32, "c": 16.554}, "sites": [["Ir", "12c", 0, 0, 0.1485], ["Se", "18e", 0.2967, 0, 0.25]], "relaxed_in": "r²SCAN", "starting_structure": "a calculated one from the Alexandria database"}, "values": {"filled_shells": {"Ir 5d": {"electrons_per_atom": 7.7, "centre_eV": -2.9, "lower_mark_eV": -5.8, "upper_mark_eV": -1.0}, "Se 4p": {"electrons_per_atom": 4.3, "centre_eV": -4.35, "lower_mark_eV": -6.9, "upper_mark_eV": -1.0}}, "shares_within_0.3_eV_of_the_valence_band_top_percent": {"Se 4p": 56, "Ir 5d": 39, "the rest": 5}, "shares_within_0.3_eV_of_the_conduction_band_bottom_percent": {"Ir 5d": 63, "Se 4p": 22, "the rest": 15}, "shares_of_the_highest_filled_state_percent": {"Se 4p": 71, "Ir 5d": 24, "the rest": 5}, "shares_of_the_lowest_empty_state_percent": {"Ir 5d": 73, "Se 4p": 7, "the rest": 20}}, "ground_state": {"method": "r²SCAN", "program": "our DFT code", "energy_above_hull_meV_per_atom": 47, "magnetic_order": "none"}, "notes_on_the_results": {"notes": ["The remaining notes are on the crystal's structure and ground state.", "At its size, the gap in r²SCAN is typically 20 to 40% too narrow, by our tests, and can be under half the real one."]}, "run_times": {"this_property": ["Our DFT code, r²SCAN single point with density of states (10 atoms, 6×6×6 k-mesh, 11×11×11 k-mesh for the density of states): 16 s on 16 vCPUs (AMD EPYC)."]}}